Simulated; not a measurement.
{"formula": "Sn2P2O7", "space_group": "P2_1/c", "property": "Mössbauer parameters", "of": {"nucleus": "119Sn"}, "method": {"name": "r²SCAN", "program": "dft", "known_error": "In our tests its isomer shifts missed 27 measured ones by 0.12 mm/s on average, and its splittings were typically a quarter off, and too large for tin(II)."}, "notes": ["The parameters are for atoms at rest. Velocities are for the γ ray of 23.87 keV. The splitting has the sign of eQVzz, for the excited level's tabulated quadrupole moment Q of −132 mb (Stone, IAEA, INDC(NDS)-0833, 2021).", "The isomer shift is against CaSnO₃ or SnO₂, from the density at the nucleus by a straight line that is fitted to the measured shifts of 27 sites. How well it ranks similar crystals hasn't been tested.", "Spin–orbit coupling is left out, which can move the gradients at and beside Sn. In our tests it moved some heavy elements' by next to nothing, and Bi's in Bi₂Se₃ by over half.", "The remaining notes are on the crystal's structure and ground state.", "The gap in r²SCAN is typically 20 to 30% too narrow, by our tests."], "caution": "The crystal's structure or ground state is in some doubt; see the notes after the results.", "values": {"sites": {"Sn": {"isomer_shift_mm_per_s": 3.45, "quadrupole_splitting_mm_per_s": 1.73, "Vzz_1e21_V_per_m2": -20.9, "asymmetry": 0.12, "Vzz_axis": "at 44° to its shortest bond (to O)"}}}, "structure": {"cell": {"a": 5.227, "b": 9.661, "c": 7.443, "beta": 115.21}, "sites": [["Sn", "4e", 0.3535, 0.1178, 0.6408], ["P", "4e", 0.116, 0.6079, 0.3917], ["O", "2a", 0, 0, 0], ["O", "4e", 0.0846, 0.2302, 0.171], ["O", "4e", 0.1033, 0.5367, 0.2047], ["O", "4e", 0.4147, 0.6454, 0.5359]], "relaxed_in": "r²SCAN", "starting_structure": "a calculated one from the Materials Project"}, "ground_state": {"method": "r²SCAN", "program": "dft", "energy_above_hull_meV_per_atom": 16, "magnetic_order": "none"}, "notes_on_the_results": {"notes": ["By Löwdin's projections, Sn's valence shell holds 1.76 s and 1.22 p electrons, of which the p orbital along the axis of Vzz holds 0.57 electrons, and the two across it 0.32 each on average. These counts move charge from anions to cations, so they compare only between sites with like neighbours, and to about 0.03 electron. In our tests such counts followed large changes of a gradient, but not always those of about 10%. In a few test crystals an s electron was worth about +3.6 mm/s of shift, and a p electron −0.4.", "The remaining notes are on the crystal's structure and ground state.", "The crystal lies 16 meV per atom above another structure of this formula, a measured one (COD 4000542) in space group P-1."]}, "run_times": {"this_property": ["r²SCAN single point with electric field gradients (22 atoms, 120 k-points): 8 s on 16 vCPUs (AMD EPYC).", "r²SCAN single point (22 atoms, 120 k-points): 14 s on 16 vCPUs (AMD EPYC).", "Together these used 5.9 vCPU-minutes."]}}